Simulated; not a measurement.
{"formula": "Ca2FePt3Si4", "space_group": "P-4m2", "property": "Bader charges", "method": {"name": "r²SCAN, with Bader's analysis of the density", "program": "our DFT code", "known_error": "In our tests on over 100 crystals, our DFT code's and VASP's mean charges of an element differed by 0.01 e in the median, and by about 0.3 e at most, in perchlorates, where our DFT code's match a calculation with all the electrons."}, "notes": ["Sites are numbered by element in the order of the structure's list, and are given only where an element's atoms differ by 0.05 e or more.", "A Bader charge is not an oxidation state: in a salt it's usually smaller, and in an alloy it also counts how the atoms share the space.", "Our own script averages the atoms' charges, and gives any maximum of the density on a bond between two like atoms of a non-metal or metalloid to those atoms.", "Electrons between the atoms, as in an electride, count as an atom's unless the density has a maximum there.", "The values leave out spin–orbit coupling.", "The remaining notes are on the crystal's structure and ground state.", "r²SCAN puts the magnetic metals Cr, Fe and Co too low in energy beside many of their compounds, so one that has been made can seem unstable, most of all where that element is among its competing phases.", "r²SCAN can give a metal moments that are too large, or that the real one lacks, and can choose the wrong order."], "structure": {"cell": {"a": 4.126, "c": 10.039}, "sites": [["Ca", "2g", 0, 0.5, 0.2493], ["Fe", "1a", 0, 0, 0], ["Pt", "1b", 0.5, 0.5, 0], ["Pt", "2g", 0, 0.5, 0.6274], ["Si", "1c", 0.5, 0.5, 0.5], ["Si", "1d", 0, 0, 0.5], ["Si", "2g", 0, 0.5, 0.8722]], "relaxed_in": "r²SCAN", "starting_structure": "a calculated one from the Alexandria database"}, "values": {"mean_charges_e": {"Ca": 1.42, "Fe": 0.19, "Pt": -1.94, "Si": 0.7}, "charges_of_unlike_sites_e": {"Pt1": -1.66, "Pt2": -2.08, "Si1": 1.07, "Si2": 1.09, "Si3": 0.32}, "mean_basin_volumes_Å3": {"Ca": 12.8, "Fe": 13.9, "Pt": 25.8, "Si": 13.5}}, "ground_state": {"method": "r²SCAN", "program": "our DFT code", "energy_above_hull_meV_per_atom": 19, "magnetic_order": "antiferromagnetic"}, "run_times": {"this_property": ["Our DFT code, r²SCAN single point with Bader charges (20 atoms, 288 k-points, spin-polarised): 2.0 min on 16 vCPUs (AMD EPYC)."]}}